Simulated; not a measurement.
{"formula": "BaAgScSe3", "space_group": "P2_1/m", "property": "point defect", "of": {"defect": "Zr on Sc's site"}, "method": {"name": "r²SCAN+rVV10 supercell at one k-point, searched from several starting structures in PBEsol, corrected for its size, and set against HSE06's band edges", "program": "VASP 6.6.1, with our DFT code for the band edges and the permittivity, and pydefect 0.10.1 for the correction"}, "notes": ["Charges from +1 to −1 were calculated, in a supercell of 48 atoms whose images lie 10.5 Å apart. There, at one mean-value k-point, away from Γ, VASP relaxed ten defect structures with PBEsol, and then, with r²SCAN+rVV10, the best at each charge that the defect held. A relaxation stops, often at its first step in the second functional, once it is predicted to gain under 4 meV more in the first or 8 meV in the second, and that gain is counted. One that runs out of steps may have up to 50 meV left. The size correction (after Kumagai and Oba) uses a static permittivity of 13.0 to 18.9 by axis.", "The remaining notes are on the crystal's structure and ground state.", "r²SCAN+rVV10 puts Cu's and Ag's filled d levels too high, so such a compound's gap is typically 0.6 to 1.1 eV too narrow, and can close."], "caution": "Some of these results are doubtful; see the notes after them.", "structure": {"cell": {"a": 8.223, "b": 4.133, "c": 9.457, "beta": 107.6}, "sites": [["Ag", "2e", 0.0871, 0.25, 0.0933], ["Ba", "2e", 0.2249, 0.25, 0.7607], ["Sc", "2e", 0.6813, 0.25, 0.6533], ["Se", "2e", 0.1038, 0.25, 0.3732], ["Se", "2e", 0.544, 0.25, 0.3568], ["Se", "2e", 0.7278, 0.25, 0.9533]], "relaxed_in": "r²SCAN+rVV10", "starting_structure": "a calculated one from the Alexandria database"}, "values": {"host_band_gap_eV": 1.41, "stable_charges": [1, 0], "transition_levels": [{"charges": "+1/0", "above_valence_band_eV": 1.22, "below_conduction_band_eV": 0.2}], "formation_energy_with_fermi_level_at_valence_band_top_eV": {"+1": -0.28, "0": 0.93, "-1": 3.02}, "formation_energy_with_fermi_level_in_mid_gap_eV": 0.43, "growth_for_these_energies": {"favours_the_defect": "most", "chemical_potentials_from_elements_at_0_K_eV": {"Zr": -4.21, "Sc": -4.53}, "in_equilibrium_with": ["elemental Ag", "solid BaZrSe₃ from the Materials Project"]}, "unpaired_electrons": {"+1": 0, "0": 1}, "capture_of_a_carrier": {"charge_before": 0, "captures": "hole", "zero_phonon_line_eV": 1.21, "relaxation_energy_eV": 0.25, "mean_phonon_energy_meV": 22, "huang_rhys_factor": 11.2, "classical_barrier_to_nonradiative_capture_eV": 0.92, "emission_peak_if_radiative_eV": 0.96, "emission_width_at_300_K_eV": 0.28}}, "ground_state": {"method": "r²SCAN+rVV10", "program": "our DFT code", "energy_above_hull_meV_per_atom": 0, "magnetic_order": "none"}, "notes_on_the_results": {"notes": ["Aligned by the mean electrostatic potential, HSE06's valence-band top lies 0.29 eV below r²SCAN+rVV10's, and its conduction-band bottom 0.25 eV above r²SCAN+rVV10's, whose gap is 0.87 eV with the supercell's settings. Unless it is said below, a deep level stays put while those edges move, so its depth changes by that edge's shift.", "At a charge of +1, it has 6 Se at 2.70 to 2.75 Å and 2 Ag at 3.24 Å, where Sc had 6 Se at 2.69 to 2.78 Å and 2 Ag at 3.30 Å. At a charge of 0, with one unpaired electron and 62% of the atoms' spin on one Zr, it has 6 Se at 2.72 to 2.80 Å and 2 Ag at 3.26 Å, where Sc had 6 Se at 2.69 to 2.78 Å and 2 Ag at 3.30 Å.", "At a charge of 0 the defect can capture a hole from the valence-band top, which frees 1.21 eV. The atoms then move, by 2.1 amu^½ Å in mass-weighted distance, and give 0.25 eV to phonons, so the emission peaks at 0.96 eV. Of that relaxation, 0.14 eV is the correction for the cell's size, mostly for the ions' polarisation beyond it. The motion and its forces are only those within the cell. By the forces that set off that motion, the phonons' mean energy is 22 meV, and so the Huang–Rhys factor is 11. That makes the band 0.18 eV wide at half its height in the cold, and 0.28 eV at 300 K. The two states' parabolas cross 0.92 eV up, which is the classical barrier to capture without light. Any error in HSE06's gap passes into these energies. Stiff modes rule the phonons' mean energy, so the Huang–Rhys factor is a lower bound. In our tests in GaN, this method's emission peaks were 0.15 to 0.9 eV too low.", "Where Zr has a partly filled d or f shell, its levels are less sure, since r²SCAN misplaces such a shell. At a charge of −1 the extra electrons spread widely from each of the search's usual starting structures that settled in PBEsol, whose conduction band lies too low. So four distorted starting structures were relaxed again at a k-point where that band lies 0.34 eV higher. None gave a settled structure with those electrons localised in the gap. A DX centre isn't ruled out.", "With the Fermi level less than 0.28 eV above the valence-band top its energy is below zero, so it would form until it had pushed the Fermi level back.", "At a charge of −1, where it isn't stable, the last carriers may be the band's own, which only so small a cell holds near the defect. Only the nearest neighbours are listed, so longer bonds may be left out.", "Another form of this crystal is 4 meV per atom lower, so this one may be unstable to a distortion that this supercell can't hold."], "on_the_method": {"known_error": "Twenty donors' levels were 0.15 eV from measured ones on average, but the seven deeper than 0.1 eV were 0.4 off and the worst 1.4; formation energies were 0.5 eV off for Schottky and Frenkel pairs, nearly all in halides, and a like calculation of neutral oxygen vacancies was 0.8 eV off."}}, "run_times": {"this_property": ["Our DFT code, r²SCAN single point, 2 runs (12 atoms): 12 s (36 k-points) and 22 s (120 k-points) on 4 vCPUs (AMD EPYC).", "Our DFT code, r²SCAN single point with band energies (12 atoms, 80 k-points, bands at 141 k-points): 20 s on 16 vCPUs (AMD EPYC).", "Our DFT code, r²SCAN single point with band energies (12 atoms, 80 k-points, bands at 21 k-points): 25 s on 4 vCPUs (AMD EPYC).", "Our DFT code, HSE06 single point with band energies (12 atoms, 48 k-points, bands at 1 k-point): 3.1 min on 16 vCPUs (AMD EPYC).", "Our DFT code, r²SCAN single point with band energies (12 atoms, 70 k-points, bands at 4 k-points): 17 s on 4 vCPUs (AMD EPYC).", "Our DFT code, r²SCAN DFPT Γ-point phonons, permittivity and Born charges with their ground state (12 atoms, 80 k-points, further k-points of its own for the field's response): 2.4 min on 16 vCPUs (AMD EPYC).", "pydefect, finite-size charge corrections, 13 runs: 2 to 3 s each on 4 vCPUs, summing to 27 s.", "Its runs, timed or not, include those on the perfect crystal, and any on an element, but not those behind its hull of competing phases."]}}